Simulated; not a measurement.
{"formula": "BaTa2O6", "space_group": "P-31m", "property": "point defect", "of": {"defect": "Dy on Ba's site"}, "method": {"name": "HSE06 supercell at one k-point, with the atoms held where r²SCAN left them after a search in PBEsol, and corrected for its size, with the 4f electrons of Dy held in the core, as many as Dy³⁺ has", "program": "VASP 6.6.1, with our DFT code for the band gap and the permittivities, and pydefect 0.10.1 for the correction", "known_error": "This sort of defect wasn't checked systematically, but donors' levels deeper than 0.1 eV were 0.3 eV from measured ones on average, and anion vacancies' 0.5 eV; any level at which the 4f shell of Dy gains or loses an electron is missing, and so is any charge that needs one."}, "notes": ["Charges from +1 to −3 were calculated, in a supercell of 72 atoms whose images lie 10.7 Å apart. There, at one mean-value k-point, away from Γ, VASP relaxed 20 defect structures with PBEsol, and then, with r²SCAN, the best at each charge that the defect held. A relaxation stops, often at its first step in the second functional, once it is predicted to gain under 4 meV more in the first or 8 meV in the second, and that gain is counted. One that runs out of steps may have up to 50 meV left. The size correction (after Kumagai and Oba) uses a static permittivity of 9.5 to 18.3 by axis.", "The 4f electrons of Dy are held in the core, so any band edge, level or trapping that they would bring is left out.", "This Dy has its usual valence at a charge of +1, so at −1 and −3 the last electrons may be trapped on the host's atoms beside it. Only the nearest neighbours are listed, so longer bonds may be left out.", "The remaining notes are on the crystal's structure and ground state.", "In a wide-gap oxide of Ti, V, Nb, Ta, Mo or W, the gap in r²SCAN is typically 0 to 15% below the measured edge of absorption, by our tests."], "caution": "Some of these results are doubtful; see the notes after them.", "values": {"host_band_gap_eV": 5.93, "stable_charges": [1, -1, -3], "transition_levels": [{"charges": "+1/-1", "above_valence_band_eV": 4.7, "below_conduction_band_eV": 1.24}, {"charges": "-1/-3", "above_valence_band_eV": 4.94, "below_conduction_band_eV": 1.0}]}, "structure": {"cell": {"a": 5.351, "c": 5.679}, "sites": [["Ba", "1a", 0, 0, 0], ["Ta", "2d", "1/3", "2/3", 0.5], ["O", "6k", 0.3953, 0, 0.303]], "relaxed_in": "r²SCAN", "starting_structure": "a calculated one from the Alexandria database"}, "ground_state": {"method": "r²SCAN", "program": "our DFT code", "energy_above_hull_meV_per_atom": 17, "magnetic_order": "none"}, "notes_on_the_results": {"notes": ["VASP then ran HSE06 on six of the defect's structures and on the perfect cell, with the atoms held. Those are the states that were stable in r²SCAN or might become so, and the hybrid hasn't tested any other charge. The valence-band top is the perfect cell's highest level, moved by r²SCAN's step from its k-point to the true top, and the gap of 5.9 eV is HSE06's by our DFT code. These values leave out spin–orbit coupling, which narrows the ground state's gap by 0.05 eV.", "As the Fermi level rises through the gap, the defect's charge goes from +1 to −1, then −3. (+1/−1) lies 4.70 eV above the valence-band top and 1.24 eV below the conduction-band bottom. It takes more than one electron at once (negative U), and there the charge 0 lies 0.15 eV higher. (−1/−3) lies 4.94 eV above the valence-band top and 1.00 eV below the conduction-band bottom. It takes more than one electron at once (negative U), and there the charge −2 lies 0.23 eV higher.", "Counting from the valence-band top, the study from r²SCAN's energies, in the same gap, has (+1/0) at 4.38 eV; (0/−1) unsettled at 4.83 eV; (−1/−3) at 4.85 eV. That study's energy at a charge of 0 isn't plain r²SCAN's, whose self-interaction tends to spread a carrier. The trapped electron's energy is taken from its orbital, as calculated in the same structure without that carrier.", "At a charge of +1, it has 4 O at 2.23 to 2.33 Å, where Ba had 6 O at 2.73 Å (of which 3 O are now 3.12 to 3.20 Å away), and lies 0.9 Å off the site. At a charge of −1, it has 5 O at 2.22 to 2.48 Å, where Ba had 6 O at 2.73 Å (of which 2 O are now 3.25 Å away), and lies 0.8 Å off the site, and one O atom has moved 0.9 Å towards the defect's site. At a charge of −3, it has 6 O at 2.26 to 2.83 Å, where Ba had 6 O at 2.73 Å, and lies 0.3 Å off the site.", "With self-interaction taken out, the study in r²SCAN traps an electron 1.55 eV from the conduction-band bottom, at a charge of 0. Methods can differ by half an eV or more on such a carrier, even on one structure.", "In the study in r²SCAN, the last electron at a charge of −3 is bound hardly more deeply, if at all, than one that traps itself in the perfect crystal, which gains 0.99 eV with its self-interaction avoided. So it may belong or pass to the host, and that charge may not be stable. In such a compound of Ta, HSE06's gap may be too wide as well as too narrow, and the levels' depths err with it.", "The remaining notes are on the crystal's structure and ground state.", "The crystal lies 17 meV per atom above another structure of this formula, one built by analogy with a form of BaNb₂O₆, in space group Pbam."]}, "run_times": {"this_property": ["Our DFT code, r²SCAN single point (9 atoms, 81 k-points): 4 s on 4 vCPUs (AMD EPYC 9R45).", "Our DFT code, HSE06 single point with band energies (9 atoms, 4×4×4 k-mesh, bands at 5 k-points): 67 s on 16 vCPUs (Intel Xeon).", "Our DFT code, r²SCAN single point with band energies (9 atoms, 180 k-points, bands at 4 k-points): 8 s on 4 vCPUs (Intel Xeon 6975P-C).", "Our DFT code, r²SCAN DFPT Γ-point phonons, permittivity and Born charges with their ground state (9 atoms, 81 k-points, further k-points of its own for the field's response): 13 s on 16 vCPUs (AMD EPYC).", "pydefect, finite-size charge corrections, 33 runs: 2 to 4 s each on 4 vCPUs, summing to 1.7 min.", "Its runs, timed or not, include those on the perfect crystal, and the semilocal search for the defect's structures."]}}